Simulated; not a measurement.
{"what": "The least recoil energy that knocks H off a surface, as in sputtering and in the ion step of plasma atomic layer etching", "surface": "Si₀.₅Ge₀.₅(100)-(2×1), with one H on each dimer atom, then modified (added HCl: 2 in the cell, or 1.6 per nm²)", "kick": "It's given to the H atom, along the outward normal.", "series": "Other records change the material, its ending, the modifier, its coverage, the kicked atoms or the angle.", "method": "Born–Oppenheimer molecular dynamics in plane-wave PAW DFT, with r²SCAN in VASP, a cutoff of 400 eV and no dipole correction. It has a shifted 2×2 mesh, Gaussian smearing of 0.08 eV, whose free energy it follows, and the PAW files Cl, Ge, H and Si.", "search": "The kicked atoms are given one common velocity, and the rest start still, at 0 K. Velocity Verlet moves them on VASP's forces, with no thermostat and a time step that keeps each move under about 0.1 Å. As bonds stretch, the electrons are solved again from spin-polarised starts, and a lower state is taken. A trial near the threshold then goes back to about where that state became the lower. The energy that it still gains is added to the outward motion of the kicked atoms and their ligands. A trial ends once the leading atom has turned back, or has come clear, with whatever it carries, by 2.5 Å more than the covalent radii's sum and at least 4 Å, or by 0.8 Å less once it's over the whole slab and pulled by under 0.2 eV/Å. One that does neither in 1.6 ps or 700 steps, or that nears the slab's next image, counts as not leaving. One that is clear counts as leaving if it has energy to spare. That is its kinetic energy along the normal, less the binding that remains and the numerical drift of the total energy, of which a hot molecule, or one with atoms that weren't kicked, is charged only its rise's share. The binding comes from the slab and the fragment calculated apart, each neutral and as it stands. Kicks are tried until one that takes it off and one that doesn't lie within 6%. That assumes that a stronger kick never does less, which can fail where the atom runs into others or can take them with it. Where that seemed likely, a weaker kick was tried too.", "limits": "This is one site and one direction, and counts only the first flight. What leaves is taken to be neutral, and the electrons stay in their lowest state that was found. Their total spin is free to change, which a real flight may be too quick for, and would then cost more. There are no vibrations, which would spread the threshold, and no spin–orbit coupling, which would lower it for a heavy open-shell atom. It isn't the ion energy at which sputtering begins, since an ion passes on only part of its energy, and that has to be turned outwards.", "check_against_measurements": "Three thresholds in r²SCAN were checked against electron-beam damage. A threshold's largest part is the energy to free an atom, which was checked by 24 elements' cohesive energies, without zero-point or spin–orbit terms. In r²SCAN those are a mean of 0.36 eV (6%) off, and the differences between elements 0.51 eV (25%), of which 94% have the right sign. The three thresholds meet the marks that were set beforehand, and those differences miss theirs, of 20%. Neither check has a surface of this sort, so it's unchecked.", "slab": "Cl₂Ge₂₈H₂₆Si₂₈, over 122 Å². The slab was cut from the bulk crystal, with 7 atomic layers and an H-capped back. The lowest 2 layers and their H are held. Of the surface before its modification: The alloy is one random arrangement, with each layer half Ge and every dimer Si–Ge, whereas Ge gathers at a real face. The modified layer is the lowest, in r²SCAN+rVV10 in our DFT code, of those that learned potentials proposed after 4,022 trial structures. A plasma leaves a layer that is less ordered, and often thicker. Its lattice is r²SCAN+rVV10's, from our DFT code. Its free atoms were relaxed in r²SCAN in VASP, to a largest force of 0.04 eV/Å.", "threshold_in_r²SCAN": {"eV": 3.23, "between_eV": [3.142, 3.315], "found": "where the spare energy vanishes, by interpolation", "the_H_leaves_just_above_it_as": "H", "ratio_to_the_frozen_removal_energy": 1.02}, "the_kicked_atoms": {"about": "In r²SCAN, before the kick. Bonds are judged by distance, up to 1.25 times the covalent radii's sum, but none is counted between a compound's cations, and only one for an H on a non-metal. Bader's charges scatter by about 0.1 e between like atoms, and divide a bond between the host's own atoms unreliably.", "kicked_mass_Da": 1.0, "depth_of_the_H_under_the_highest_atom_Å": 0.49, "bonds_to_the_rest_Å": {"H–Ge": [1.54]}, "Bader_charges_e": {"the_kicked_H": -0.26, "mean_of_the_atoms_that_hold_it": {"Ge": 0.24}}, "the_slab's_gap_on_these_k_points_eV": 1.73}, "frozen_removal_energy": {"about": "The energy to take the kicked atoms far away with every atom frozen, theirs and the slab's, as single points on the r²SCAN structure. The slab and the free atoms are each neutral, and each the lowest that a few starting spins led to. The other methods start from r²SCAN's electronic states, and only rVV10 has long-range dispersion. Nothing relaxes, so it's more than a desorption energy.", "eV": {"r²SCAN": 3.17, "r²SCAN+rVV10": 3.19, "PBEsol": 3.16, "RPBE": 2.95, "HSE06": 3.15}, "the_methods": "agree that it costs energy", "spread_eV": 0.24, "spread_%_of_r²SCAN's": 7.7, "moments_in_r²SCAN_μB": {"free H": 1, "the slab that is left": 1.0}}, "trials_in_r²SCAN": [{"kick_eV": 3.142, "outcome": "H comes clear, but would fall back", "after_fs": 28, "steps_calculated": 28, "highest_rise_Å": 2.19, "kinetic_energy_along_the_normal_eV": 0.01, "binding_that_remains_eV": 0.1, "spare_eV": -0.09, "gained_by_changes_of_spin_state_eV": 0.03, "drift_of_the_total_energy_%_of_the_kick": 0.1}, {"kick_eV": 3.315, "outcome": "H leaves", "after_fs": 19, "steps_calculated": 26, "highest_rise_Å": 2.22, "kinetic_energy_along_the_normal_eV": 0.18, "binding_that_remains_eV": 0.09, "spare_eV": 0.09, "gained_by_changes_of_spin_state_eV": 0.03, "drift_of_the_total_energy_%_of_the_kick": 0.1}, {"kick_eV": 4.739, "outcome": "H leaves", "after_fs": 10, "steps_calculated": 25, "highest_rise_Å": 2.22, "kinetic_energy_along_the_normal_eV": 1.63, "binding_that_remains_eV": 0.09, "spare_eV": 1.54, "gained_by_changes_of_spin_state_eV": 0.04, "drift_of_the_total_energy_%_of_the_kick": 0.1}], "the_slowest_flight_that_left": {"about": "In r²SCAN, after the kick of 3.315 eV. The rise, the kinetic energy and the pull are along the normal, for the centre of mass of the kicked atoms with any ligands that hung on them, less any that have broken away. Their moment is that within the PAW spheres, which hold only part of it.", "columns": ["fs", "rise_Å", "kinetic_energy_eV", "the_cell's_potential_energy_eV", "pull_back_eV_per_Å", "moment_μB"], "rows": [[2.26, 0.53, 2.28, 1.04, 2.7, 0.0], [5.29, 1.05, 0.98, 2.31, 2.19, 0.0], [9.86, 1.56, 0.44, 2.83, 0.68, 0.33], [16.39, 2.06, 0.22, 3.04, 0.27, 0.36]], "hardest_pull_eV_per_Å": 2.7, "at_a_rise_of_Å": 0.53, "as_H_comes_clear": {"angle_from_the_normal_deg": 24, "kinetic_energy_of_its_sideways_motion_eV": 0.04, "kinetic_energy_of_the_slab_eV": 0.02, "largest_move_of_an_atom_of_the_slab_Å": 0.03}}, "least_energy_of_a_particle_that_could_give_the_kick": {"about": "By the kinematics of one elastic head-on collision, from the r²SCAN threshold. They hold only for one direct hit from behind the atom, as by an electron that has crossed a thin foil, and aren't thresholds for a plasma's ions.", "an_ion_eV": {"He": 5.03, "Ne": 17.8, "Ar": 33.7, "Kr": 68.8, "Xe": 107.0}, "an_electron_keV": 1.48}, "tests_of_the_method": {"The frozen removal energy in r²SCAN on a Γ-centred 3×3 mesh": {"eV": 3.17, "difference_eV": 0.0, "difference_%": 0.0}}, "structure": {"about": "In Å, with atoms counted from 0.", "cell": [[11.067, 0.0, 0.0], [0.0, 11.067, 0.0], [0.0, 0.0, 25.1]], "symbols": ["Si", "Si", "Ge", "Si", "Ge", "Si", "Ge", "Ge", "Ge", "Si", "Ge", "Si", "Si", "Si", "Ge", "Ge", "H", "H", "H", "H", "H", "H", "H", "H", "H", "H", "H", "H", "H", "H", "H", "H", "Si", "Ge", "Ge", "Si", "Ge", "Si", "Si", "Ge", "Si", "Ge", "Si", "Ge", "Si", "Ge", "Ge", "Si", "Ge", "Si", "Si", "Ge", "Si", "Ge", "Ge", "Si", "Ge", "Si", "Si", "Ge", "Ge", "Ge", "Si", "Si", "Si", "Ge", "Si", "Ge", "Si", "Ge", "Si", "Ge", "H", "H", "H", "H", "H", "H", "H", "H", "H", "Cl", "H", "Cl"], "positions": [[8.3, 5.533, 2.959], [0.0, 8.3, 2.959], [8.3, 0.0, 2.959], [0.0, 2.767, 2.959], [2.767, 5.533, 2.959], [5.533, 8.3, 2.959], [2.767, 0.0, 2.959], [5.533, 2.767, 2.959], [9.683, 4.15, 4.343], [1.383, 6.917, 4.343], [9.683, 9.683, 4.343], [1.383, 1.383, 4.343], [4.15, 4.15, 4.343], [6.917, 6.917, 4.343], [4.15, 9.683, 4.343], [6.917, 1.383, 4.343], [7.483, 4.721, 2.046], [9.133, 6.326, 2.044], [0.831, 9.102, 2.049], [10.237, 7.505, 2.044], [7.467, 10.225, 2.018], [9.121, 0.841, 2.006], [10.257, 1.954, 2.036], [0.807, 3.582, 2.037], [3.584, 6.371, 2.0], [1.93, 4.685, 2.029], [6.342, 9.119, 2.042], [4.724, 7.488, 2.036], [1.928, 10.234, 2.017], [3.598, 0.842, 2.015], [6.372, 3.599, 2.017], [4.704, 1.916, 2.021], [0.049, 5.53, 5.699], [2.747, 8.297, 5.746], [11.084, 0.041, 5.763], [2.728, 2.791, 5.673], [5.541, 5.517, 5.719], [8.274, 8.293, 5.679], [5.531, 11.053, 5.716], [8.313, 2.749, 5.781], [1.367, 4.13, 7.085], [4.162, 6.917, 7.177], [1.429, 9.734, 7.109], [4.085, 1.355, 7.037], [6.911, 4.141, 7.098], [9.69, 6.928, 7.026], [6.908, 9.66, 7.117], [9.713, 1.405, 7.179], [2.73, 5.488, 8.548], [5.558, 8.285, 8.57], [2.765, 11.057, 8.511], [5.497, 2.732, 8.429], [8.278, 5.542, 8.357], [11.097, 8.372, 8.433], [8.34, 11.059, 8.552], [0.018, 2.785, 8.498], [4.192, 4.113, 9.95], [6.983, 6.843, 9.826], [4.173, 9.699, 9.853], [6.876, 1.397, 9.919], [9.645, 4.231, 9.835], [1.328, 6.947, 9.924], [9.732, 9.654, 9.903], [1.363, 1.369, 9.832], [6.088, 5.058, 11.089], [8.782, 7.803, 11.1], [5.622, -0.146, 11.226], [7.799, 3.3, 11.135], [10.513, 6.071, 11.107], [2.888, 8.249, 11.25], [-0.124, 11.203, 11.175], [2.63, 2.803, 11.27], [8.175, 3.0, 12.599], [3.858, 7.253, 11.91], [4.914, 0.511, 12.351], [-1.109, 12.174, 11.73], [2.177, 9.019, 12.374], [8.39, 8.122, 12.555], [0.587, 10.59, 12.324], [3.296, 2.031, 12.419], [6.595, -1.113, 11.806], [5.723, 5.546, 13.075], [1.647, 3.811, 11.893], [10.888, 5.603, 13.093]], "held_atoms": [0, 1, 2, 3, 4, 5, 6, 7, 8, 9, 10, 11, 12, 13, 14, 15, 16, 17, 18, 19, 20, 21, 22, 23, 24, 25, 26, 27, 28, 29, 30, 31], "kicked_atoms": [72], "direction_of_the_kick": [0, 0, 1], "moves_of_over_0.2_Å_by_the_end_of_the_trial_at_3.315_eV": {"H 72": [-0.33, 0.25, 2.22]}}, "run_times": ["r²SCAN relaxation in VASP (84 atoms): 218 s on 32 vCPUs (AMD EPYC).", "single point in VASP (r²SCAN), 7 runs (83 to 84 atoms): 76 to 352 s each on 32 vCPUs (AMD EPYC, Intel Xeon).", "single points of a free atom or molecule in VASP, in several spin states (r²SCAN) (1 atoms): 19 s on 16 vCPUs (Intel Xeon).", "a leg of a r²SCAN trajectory in VASP, 3 runs (84 atoms): 1,406 to 2,208 s each on 32 vCPUs (AMD EPYC, Intel Xeon).", "single points in VASP (r²SCAN, r²SCAN+rVV10, PBEsol, RPBE), 2 runs (83 to 84 atoms): 129 to 268 s each on 32 vCPUs (AMD EPYC, Intel Xeon).", "single points of a free atom or molecule in VASP, in several spin states (r²SCAN, r²SCAN+rVV10, PBEsol, RPBE) (1 atoms): 44 s on 16 vCPUs (Intel Xeon).", "r²SCAN single point in VASP, with Bader's charges by critic2 (84 atoms): 147 s on 32 vCPUs (Intel Xeon).", "single points in VASP (r²SCAN, HSE06), 2 runs (83 to 84 atoms): 1,269 to 1,676 s each on 32 vCPUs (AMD EPYC, Intel Xeon).", "single points of a free atom or molecule in VASP, in several spin states (r²SCAN, HSE06) (1 atoms): 64 s on 16 vCPUs (AMD EPYC)."]}